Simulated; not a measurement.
{"formula": "Ni12SiSb3", "space_group": "P4/mmm", "property": "relaxed structure and formation energy", "method": {"name": "r²SCAN", "program": "dft", "known_error": "On alloys and other crystals with few anions or none in our tests, it missed measured formation enthalpies by 0.05 eV per atom and volumes by 1.5% on average. Its competing phases and elements may have used any of our builds. Put on one zero, their energies agreed within 0.13 meV per atom in nine of ten, but about one magnetic run in fifty ended in another state."}, "notes": ["A learned potential took the relaxation's first steps, and DFT finished it. No distortion of lower symmetry was looked for, except any that an order of spins or orbitals brings, so the crystal may be unstable against one.", "The values with spin–orbit coupling rest on a further run, with no atom moved. All the others leave it out.", "The hull is built from a list of measured and predicted phases of these elements, in the same method. Most of those were relaxed by a learned potential and then loosely by DFT, which in a few left the potential's cell as it was.", "In our tests the cohesive energies of 22 transition metals missed by 0.4 eV per atom on average, and a compound carries its elements' errors in proportion.", "The states at the Fermi level are averaged over about 0.1 eV.", "A label such as Ni1 counts that element's sites, in the structure's order.", "The formation energy is relative to ferromagnetic fcc Ni, diamond Si and rhombohedral Sb.", "Our list of phases has no other structure of this formula, so none was compared."], "values": {"formation_energy_eV_per_atom": -0.164, "energy_above_hull_meV_per_atom": 41, "cohesive_energy_eV_per_atom": 4.42, "band_gap_eV": 0.0, "states_at_fermi_level_per_eV_per_atom": 0.77, "unenhanced_sommerfeld_coefficient_mJ_per_K2_per_mol_of_atoms": 1.82, "density_g_per_cm3": 9.47, "volume_Å3_per_atom": 12.03, "magnetic_order": "none", "formation_energy_with_spin_orbit_eV_per_atom": -0.161, "band_gap_with_spin_orbit_eV": 0.0, "states_at_fermi_level_with_spin_orbit_per_eV_per_atom": 0.77, "dimensions_of_bonding": 3, "is_polar": false, "nearest_neighbours_Å": {"Ni–Ni": 2.44, "Ni–Si": 2.44, "Ni–Sb": 2.58}, "neighbours": {"Ni1": "8 Ni at 2.44 Å and 4 Si at 2.58 Å [cuboctahedron]", "Ni2 and Ni3": "4 Sb at 2.58 Å and 8 Ni at 2.61 to 2.63 Å [cuboctahedron]", "Ni4": "8 Ni (2 at 2.44, 4 at 2.58 and 2 at 2.63 Å), 2 Si at 2.44 Å and 2 Sb at 2.62 Å [cuboctahedron]", "Ni5": "8 Ni (4 at 2.58 and 4 at 2.61 Å) and 4 Sb at 2.61 Å [cuboctahedron]", "Si": "12 Ni (8 at 2.44 and 4 at 2.58 Å) [cuboctahedron]", "Sb1 and Sb2": "12 Ni at 2.58 to 2.62 Å [cuboctahedron]"}, "shortest_distances_of_other_pairs_Å": {"Si–Sb": 3.5, "Si–Si": 3.65, "Sb–Sb": 3.65}, "lowest_mixture_of_other_formulas": [{"formula": "NiSb", "space_group": "P6_3/mmc", "share_of_atoms": 0.375, "formation_energy_eV_per_atom": -0.255, "structure_is_from": "the Materials Project"}, {"formula": "Ni", "share_of_atoms": 0.375}, {"formula": "Ni3Si", "space_group": "Pm-3m", "share_of_atoms": 0.25, "formation_energy_eV_per_atom": -0.437, "structure_is_from": "the Materials Project"}], "energy_above_that_mixture_meV_per_atom": 41}, "structure": {"cell": {"a": 3.646, "c": 14.479}, "sites": [["Ni", "1a", 0, 0, 0], ["Ni", "1b", 0, 0, 0.5], ["Ni", "2g", 0, 0, 0.2421], ["Ni", "4i", 0, 0.5, 0.1117], ["Ni", "4i", 0, 0.5, 0.3712], ["Si", "1c", 0.5, 0.5, 0], ["Sb", "1d", 0.5, 0.5, 0.5], ["Sb", "2h", 0.5, 0.5, 0.2417]], "relaxed_in": "r²SCAN", "before_relaxation": {"source": "a calculated one from the Alexandria database", "space_group": "P4/mmm", "cell": {"a": 3.691, "c": 14.612}, "sites": [["Ni", "1a", 0, 0, 0], ["Ni", "1b", 0, 0, 0.5], ["Ni", "2g", 0, 0, 0.2421], ["Ni", "4i", 0, 0.5, 0.1115], ["Ni", "4i", 0, 0.5, 0.3712], ["Si", "1c", 0.5, 0.5, 0], ["Sb", "1d", 0.5, 0.5, 0.5], ["Sb", "2h", 0.5, 0.5, 0.2417]]}}, "notes_on_the_results": {"notes": ["The relaxed crystal is itself among the listed phases, one from Alexandria.", "No lower state came from starting with parallel or opposed spins. The first, coarse run had moments, which died in the relaxation."]}, "run_times": {"relaxation_and_ground_state": ["The learned potential PET-OMat, first guess at the structure, which DFT may not use (16 atoms): 7 s on 4 vCPUs (Intel Xeon).", "r²SCAN single point, 11 runs (16 atoms): from 15 s (196 k-points, light settings) to 58 s (196 k-points, spin-polarised, light settings) on 4 vCPUs, summing to 6.2 min.", "r²SCAN single point (16 atoms, 1,176 k-points): 25 s on 16 vCPUs (Intel Xeon).", "r²SCAN relaxation, 2 runs (16 atoms, 196 k-points, spin-polarised, 5 steps): 14 to 30 s each on 16 vCPUs.", "r²SCAN single point with band energies (16 atoms, 256 k-points, bands at 130 k-points): 11 s on 16 vCPUs (AMD EPYC).", "r²SCAN single point with density of states (16 atoms, 98 k-points, 784-point k-mesh for the density of states): 8 s on 16 vCPUs (AMD EPYC).", "r²SCAN+SOC single point with density of states (16 atoms, 98 k-points, 784-point k-mesh for the density of states): 38 s on 16 vCPUs (AMD EPYC).", "Together these used 59 vCPU-minutes."]}}